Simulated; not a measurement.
{"series": "The resistivity of foreign atoms between the sites of NiSi2", "what_changes": "the foreign element", "about": "These values are gathered from the members' own records, and the series may have further members that aren't given here. A pair of members is compared in the methods that have both. The methods disagree on it if two put it in opposite orders, each by more than any stated margin, and it's otherwise too close to tell if one is within that margin. Signs are counted likewise. A percentage is null where the mean size is within the margin. Agreement between methods doesn't show that they're right.", "quantities": [{"quantity": "the added resistivity in the dilute limit, in µΩ·cm per at.%, as a mean over directions", "methods_and_checks": ["The cold residual resistivity of a lone relaxed defect, by plane-wave PAW DFT, with no spin–orbit coupling. This method passed its lab check on elemental metals. The main method differed from the measured residual resistivities of 67 solutes and vacancies, in 12 elemental metals, by 30% on average, where our limit for passing is 35%. The 6 vacancies were off by a factor of 1.6 on average (5 too high), and the 12 solutes in cobalt by a factor of 1.6 on average (11 too low). The worst was a magnetic solute, too low by a factor of 4.9 in r²SCAN, but within a quarter in three other functionals. The main method differed from 6 less certain values, among them Ru's only two, by a factor of 2.3 on average. We found no measurement for Rh, Ir or a compound."], "members": [{"member": "H", "note": "By our own energies silicon separates from this compound before it reaches its exact composition. Even beside silicon, Ni would occupy more than 2% of the Si sites at 400 °C in r²SCAN and RPBE, though not in PBEsol, so the real crystal may never be dilute in its defects. ", "r²SCAN": 0.583, "PBEsol": 0.607, "RPBE": 0.582, "LAK": 0.57}, {"member": "B", "note": "By our own energies silicon separates from this compound before it reaches its exact composition. Even beside silicon, Ni would occupy more than 2% of the Si sites at 400 °C in r²SCAN and RPBE, though not in PBEsol, so the real crystal may never be dilute in its defects.", "r²SCAN": 9.43, "PBEsol": 8.39, "RPBE": 7.71, "LAK": 9.45}, {"member": "C", "note": "By our own energies silicon separates from this compound before it reaches its exact composition. Even beside silicon, Ni would occupy more than 2% of the Si sites at 400 °C in r²SCAN and RPBE, though not in PBEsol, so the real crystal may never be dilute in its defects.", "r²SCAN": 23.1, "PBEsol": 21.0, "RPBE": 20.5, "LAK": 24.5}, {"member": "N", "note": "By our own energies silicon separates from this compound before it reaches its exact composition. Even beside silicon, Ni would occupy more than 2% of the Si sites at 400 °C in r²SCAN and RPBE, though not in PBEsol, so the real crystal may never be dilute in its defects.", "r²SCAN": 20.6, "PBEsol": 19.0, "RPBE": 18.4, "LAK": 21.5}, {"member": "O", "note": "By our own energies silicon separates from this compound before it reaches its exact composition. Even beside silicon, Ni would occupy more than 2% of the Si sites at 400 °C in r²SCAN and RPBE, though not in PBEsol, so the real crystal may never be dilute in its defects.", "r²SCAN": 25.4, "PBEsol": 22.8, "RPBE": 21.0, "LAK": 26.5}, {"member": "F", "note": "By our own energies silicon separates from this compound before it reaches its exact composition. Even beside silicon, Ni would occupy more than 2% of the Si sites at 400 °C in r²SCAN and RPBE, though not in PBEsol, so the real crystal may never be dilute in its defects. The small cell's value is 24% lower, so the large one's may not have converged.", "r²SCAN": 0.943, "PBEsol": 1.0, "RPBE": 1.03, "LAK": 0.929}, {"member": "Al as an extra atom that has pushed Si off its site", "note": "By our own energies silicon separates from this compound before it reaches its exact composition. Even beside silicon, Ni would occupy more than 2% of the Si sites at 400 °C in r²SCAN and RPBE, though not in PBEsol, so the real crystal may never be dilute in its defects. A host atom has moved 2.53 Å from its site, so the method is less reliable for it. In r²SCAN the pair of the guest and the pushed atom is hardly bound, if at all, as its energy is +0.05 eV against two separate defects, Al on the Si site and an extra Si atom.", "r²SCAN": 26.9, "PBEsol": 23.8, "RPBE": 21.9, "LAK": 28.5}, {"member": "P", "note": "By our own energies silicon separates from this compound before it reaches its exact composition. Even beside silicon, Ni would occupy more than 2% of the Si sites at 400 °C in r²SCAN and RPBE, though not in PBEsol, so the real crystal may never be dilute in its defects. Its r²SCAN energy of formation is about 0.3 eV lower than in the small cell, and so may not have converged.", "r²SCAN": 19.8, "PBEsol": 18.3, "RPBE": 18.1, "LAK": 20.8}, {"member": "Cl", "note": "By our own energies silicon separates from this compound before it reaches its exact composition. Even beside silicon, Ni would occupy more than 2% of the Si sites at 400 °C in r²SCAN and RPBE, though not in PBEsol, so the real crystal may never be dilute in its defects. A host atom has moved 0.79 Å from its site, so the name says only how the defect began, and the method is less reliable for it. Even the large cell's outer half moves by 0.03 Å (rms), where under 0.01 is usual, so the defect's resistivity and energy may depend on the cell.", "r²SCAN": 29.4, "PBEsol": 25.8, "RPBE": 24.2, "LAK": 31.0}, {"member": "Ti", "note": "By our own energies silicon separates from this compound before it reaches its exact composition. Even beside silicon, Ni would occupy more than 2% of the Si sites at 400 °C in r²SCAN and RPBE, though not in PBEsol, so the real crystal may never be dilute in its defects.", "r²SCAN": 11.9, "PBEsol": 11.7, "RPBE": 11.8, "LAK": 12.1}, {"member": "Co as an extra atom that has pushed Ni off its site", "note": "By our own energies silicon separates from this compound before it reaches its exact composition. Even beside silicon, Ni would occupy more than 2% of the Si sites at 400 °C in r²SCAN and RPBE, though not in PBEsol, so the real crystal may never be dilute in its defects. A host atom has moved 2.77 Å from its site, so the method is less reliable for it. In r²SCAN the pair of the guest and the pushed atom is hardly bound, if at all, as its energy is +0.00 eV against two separate defects, Co on the Ni site and an extra Ni atom.", "r²SCAN": 12.7, "PBEsol": 11.3, "RPBE": 10.8, "LAK": 13.3}, {"member": "Cu", "note": "By our own energies silicon separates from this compound before it reaches its exact composition. Even beside silicon, Ni would occupy more than 2% of the Si sites at 400 °C in r²SCAN and RPBE, though not in PBEsol, so the real crystal may never be dilute in its defects. The small cell's value is 17% lower, so the large one's may not have converged.", "r²SCAN": 3.87, "PBEsol": 3.52, "RPBE": 3.21, "LAK": 3.9}, {"member": "Ge as an extra atom that has pushed Si off its site", "note": "By our own energies silicon separates from this compound before it reaches its exact composition. Even beside silicon, Ni would occupy more than 2% of the Si sites at 400 °C in r²SCAN and RPBE, though not in PBEsol, so the real crystal may never be dilute in its defects. A host atom has moved 2.20 Å from its site, so the method is less reliable for it. Its r²SCAN energy of formation is about 0.3 eV lower than in the small cell, and so may not have converged.", "r²SCAN": 26.2, "PBEsol": 23.9, "RPBE": 22.9, "LAK": 27.5}, {"member": "W", "note": "By our own energies silicon separates from this compound before it reaches its exact composition. Even beside silicon, Ni would occupy more than 2% of the Si sites at 400 °C in r²SCAN and RPBE, though not in PBEsol, so the real crystal may never be dilute in its defects.", "r²SCAN": 22.7, "PBEsol": 21.1, "RPBE": 20.0, "LAK": 22.1}, {"member": "Pt as an extra atom that has pushed Ni off its site", "note": "By our own energies silicon separates from this compound before it reaches its exact composition. Even beside silicon, Ni would occupy more than 2% of the Si sites at 400 °C in r²SCAN and RPBE, though not in PBEsol, so the real crystal may never be dilute in its defects. A host atom has moved 2.77 Å from its site, so the method is less reliable for it. In r²SCAN the pair of the guest and the pushed atom is hardly bound, if at all, as its energy is +0.03 eV against two separate defects, Pt on the Ni site and an extra Ni atom.", "r²SCAN": 16.7, "PBEsol": 15.0, "RPBE": 14.0, "LAK": 16.8}], "agreement": {"margin": 0.1, "all methods": {"on_each_member's_sign": {"agree": 15, "disagree": 0}, "on_each_pair's_order": {"agree": 102, "disagree": 2, "too_close_to_tell": 1}}, "PBEsol against r²SCAN": {"on_each_member's_sign": {"agree": 15, "disagree": 0}, "on_each_pair's_order": {"agree": 102, "disagree": 1, "too_close_to_tell": 2}, "mean_difference": -1.53, "mean_absolute_difference_as_percent_of_the_mean_size": 9.3, "mean_absolute_difference_in_changes_between_members_as_percent_of_their_mean_size": 11.5}, "RPBE against r²SCAN": {"on_each_member's_sign": {"agree": 15, "disagree": 0}, "on_each_pair's_order": {"agree": 103, "disagree": 2}, "mean_difference": -2.27, "mean_absolute_difference_as_percent_of_the_mean_size": 13.7, "mean_absolute_difference_in_changes_between_members_as_percent_of_their_mean_size": 17.7}, "LAK against r²SCAN": {"on_each_member's_sign": {"agree": 15, "disagree": 0}, "on_each_pair's_order": {"agree": 105, "disagree": 0}, "mean_difference": 0.615, "mean_absolute_difference_as_percent_of_the_mean_size": 4.2, "mean_absolute_difference_in_changes_between_members_as_percent_of_their_mean_size": 7.3}}}]}